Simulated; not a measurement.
{"formula": "Tl2SnCl2F4", "space_group": "C2/m", "property": "effective masses", "method": {"name": "r²SCAN+rVV10 without spin–orbit coupling or phonons, as the bare bands' conductivity masses, averaged over each edge's carriers at 300 K", "program": "The DFT code and BoltzTraP2 26.3.1", "known_error": "In our tests against HSE06 with spin–orbit coupling, r²SCAN's mean masses were 8% off for the electrons of 12 semiconductors and 13% off for the holes of nine, which were mostly too light."}, "notes": ["A carrier's mass is the harmonic mean over directions.", "The distance to the next band is the least at one k-point, among the states within 0.1 eV of the edge.", "Spin–orbit coupling on its heavy atoms can change the masses markedly.", "Coordinates of k are in the reciprocal axes of the conventional cell.", "The remaining notes are on the crystal's structure and ground state.", "Without spin–orbit coupling, the gap in r²SCAN+rVV10 of a halide of Tl or Pb is typically about 10% too narrow."], "caution": "The crystal's structure or ground state is in some doubt; see the notes after the results.", "values": {"electron_mass_mₑ": 0.77, "electron_masses_by_direction_mₑ": {"at 3° from [10−1]": 0.47, "along b": 0.98, "at 21° from the normal to the ab plane": 1.4}, "electron_density_of_states_mass_mₑ": 0.86, "effective_density_of_conduction_states_at_300_K_per_cm3": 2e+19, "conduction_bottom_at": "zone-boundary point k = (0, 0, 0.5)", "distance_to_the_next_conduction_band_eV": 1.49, "hole_mass_mₑ": 1.9, "hole_masses_by_direction_mₑ": {"along b": 0.74, "at 29° from [10−1]": 6.0, "at 13° from [101]": 12}, "hole_density_of_states_mass_mₑ": 5.1, "effective_density_of_valence_states_at_300_K_per_cm3": 2.9e+20, "valence_top_at": "near k = (0.06, 0.52, −0.48)", "distance_to_the_next_valence_band_eV": 0.15}, "structure": {"cell": {"a": 11.505, "b": 6.226, "c": 5.121, "beta": 94.12}, "sites": [["Tl", "4i", 0.3613, 0, 0.3286], ["Sn", "2a", 0, 0, 0], ["Cl", "4i", 0.1866, 0, 0.8038], ["F", "8j", 0.0592, 0.2308, 0.2398]], "relaxed_in": "r²SCAN+rVV10", "starting_structure": "a calculated one from the Alexandria database"}, "ground_state": {"method": "r²SCAN+rVV10", "program": "dft", "energy_above_hull_meV_per_atom": 29, "magnetic_order": "none"}, "notes_on_the_results": {"notes": ["The remaining notes are on the crystal's structure and ground state.", "The crystal's strongest bonds, judged by their lengths, formed layers before its relaxation, and now form a three-dimensional network."]}, "run_times": {"this_property": ["r²SCAN+rVV10 single point with band energies, 5 runs (9 atoms, 48 k-points): from 5 s (bands at 86 k-points) to 15 s (bands at 320 k-points) on 16 vCPUs (Intel Xeon), summing to 46 s.", "r²SCAN+rVV10 single point with band energies (9 atoms, 48 k-points, bands at 1 k-point): 5 s on 4 vCPUs (Intel Xeon).", "BoltzTraP2, band interpolation and Boltzmann transport (9 atoms, 3 bands, 588 irreducible k-points): 10 s on 4 vCPUs (Intel Xeon).", "Together these used 13 vCPU-minutes."]}}